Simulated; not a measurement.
{"film": "amorphous In–Zn oxide (In:Zn = 1:5)", "defect": "an oxygen vacancy", "method": "Plane-wave PAW DFT in VASP 6.6.1, with the potentials In_d, Ga_d_GW, Zn, O and H, at 450 eV, in a periodic amorphous cell of about 72 metal atoms, made self-consistent at the one k-point (¼, ¼, ¼). Each run begins with a rough one in PBEsol, which in a charged cell gives a BRMIX warning, as it starts from neutral atoms. Every run is a single point at a structure that r²SCAN relaxed in our DFT code, in a cell that a learned potential had quenched. A defect's structure is a minimum from a search about one site. It needn't be the lowest there, nor its charge the stable one. The cell has one defect for about 100 O, and a uniform background cancels any charge. Its O are matched to the perfect film's by the least movement, which also names any vacant site, and a distance from the defect is from the nearest of that site and its H. The O K edge is the absorption of X-rays by one O's 1s electron, in the dipole approximation, as the mean of three polarisations. The cell is made self-consistent, without spin, with a whole 1s electron or half of one taken from that O and from the cell, in the meta-GGA r²SCAN or LAK. With that density held, the empty levels are found at four special k-points. A line's energy is its level, plus the cost in total energy of the whole hole in the same functional, plus one constant for each method, which puts crystalline ZnO's highest peak at 537.6 eV, the median of seven published spectra, which span 1.1 eV. Lines are Gaussians, 1 eV wide at half height, and there are no vibrations or excitations of a second electron. Everything is for 528 to 548 eV. The edge is where the cross-section first reaches 0.25 Mb, the mean energy is weighted by it, and a peak is a maximum that stands out by 3% of the highest. An initial-state shift is the depth of r²SCAN's 1s level with no hole, less the mean in the perfect cell. For that, the levels of the half of the atoms that lie furthest from the defect are aligned with the perfect cell's. The O is the hydroxyl's, or at a vacancy the one within 4 Å whose level the vacancy changes most, up or down. It's compared with the O at the same site of the perfect film. A film's spectrum would be the mean over all its O. The initial-state shifts aren't corrected for the charged defect's periodic images or background. In, Ga and Zn count as bonded to O within 2.65, 2.35 and 2.5 Å, and to H within 2.45, 2.2 and 2.25, and H to O within 1.3.", "film's_making": "The film is modelled by 6 cubic, periodic and stoichiometric cells of 150 atoms, with no surface and no hydrogen of their own. A learned potential cooled each from a melt, at 30 K/ps from 1,900 to 700 K, at no pressure. Most compositions were cooled more slowly, but those like this one then tend to crystallise. 2 more of this film's cells were dropped for beginning to crystallise. r²SCAN relaxed the cells to zero pressure, though a cube keeps a shear stress of about 1 GPa, and aged them: it put a vacancy (neutral, and +2) or a proton at each O, or a hydride beside each metal atom, relaxed, undid that and relaxed again, and kept any form that was over 0.04 eV lower with no O–O or metal–metal bond. A wider search can still find lower ones. A sputtered or ALD film isn't made so, and its structure may differ.", "known_errors": "At three sites in r²SCAN with a whole hole, a 3×3×3 mesh in place of the four k-points changed the cross-section by 1% on average, and moved the edge and peaks by at most 0.1 eV, though a faint peak can come or go. No larger cell was tried, and no second code has repeated a spectrum.", "lab_check": "Six measured peaks of crystalline β-Ga₂O₃, In₂O₃ and Mg(OH)₂ were compared with our nearest ones. On the scale that we had fixed beforehand, from the highest peaks of ZnO and MgO, r²SCAN's with a whole hole were 1.0 eV off on average, or 30% of the peaks' spacing, which misses our bar of 15%. That matched different peaks of MgO, so after seeing the spectra we set the scale here on ZnO alone. On it the miss is 0.5 eV (15%) with a whole hole in either functional, which is no fresh test. Half a hole does as well on the oxides, but gives no separate first peak in the hydroxide. The heights weren't checked, and we found no measured spectrum of a film like these or of a defect.", "series": "O K edges: oxygen vacancies in amorphous In–Zn oxide (In:Zn = 1:5)", "cell": {"name": "cell 2, site 79", "atoms_with_no_defect": "In12 Zn60 O78", "side_Å": 12.24, "film's_density_g/cm³": 5.92}, "charge": "+2", "metals_about_the_vacant_site_in_the_perfect_film": "Zn4", "atoms_within_4_Å_of_the_defect_or_described_below,_by_their_numbers_in_this_cell,_xyz_in_Å": "the vacant site: 0.00 0.00 0.00; Zn 63: 1.57 -0.97 -0.49; O 73: 0.23 -1.69 0.88; O 116: 1.30 0.86 -1.12; Zn 67: -1.57 -1.27 0.26; Zn 42: -0.15 2.01 -0.49; Zn 24: 1.33 -0.40 2.13; O 112: -1.69 1.86 0.71; Zn 19: -1.39 0.95 2.42; O 109: 2.82 -0.29 0.90; O 145: 0.47 1.18 2.86; O 81: -1.82 -2.13 -1.52; Zn 27: -0.19 -1.99 -2.52; O 135: 1.35 2.86 0.65; O 84: -0.34 -0.07 -3.35; O 76: -1.98 -0.98 2.56; O 141: 1.79 -2.18 -1.95; In 2: 3.00 1.67 0.03; O 96: -3.36 -0.67 0.13; Zn 38: 1.14 1.21 -3.06; O 108: -1.25 2.55 -2.14; Zn 28: 0.44 -3.69 0.53; Zn 31: -3.61 1.26 0.24; Zn 56: -1.93 1.01 -3.23; Zn 69: -1.34 -2.77 2.54", "O": "atom 73", "is": "the most changed O within 4 Å", "neighbours_(and_how_many_O_each_metal_has)": "Zn at 1.95 Å (4 O), Zn at 2.04 Å (5 O), Zn at 2.05 Å (4 O), Zn at 2.11 Å (4 O)", "from_the_defect_Å": 1.92, "in_the_perfect_film": "Zn at 1.94 Å (5 O), Zn at 1.98 Å (5 O), Zn at 2.01 Å (4 O), In at 2.26 Å (6 O)", "moved_from_there_Å": 1.04, "initial-state_shift_in_r²SCAN_eV": 0.82, "of_which_the_change_from_the_perfect_film_eV": 1.05, "absorption_in_the_perfect_film": {"cross-section_in_Mb_at_every_0.5_eV_from_528_eV": {"r²SCAN, whole hole": "0.00 0.00 0.00 0.00 0.00 0.02 0.06 0.14 0.29 0.51 0.70 0.81 0.88 0.87 0.78 0.77 0.77 0.76 0.85 0.93 0.86 0.78 0.74 0.64 0.55 0.50 0.47 0.46 0.44 0.39 0.37 0.34 0.33 0.30 0.27 0.27 0.28 0.30 0.35 0.40 0.41", "r²SCAN, half a hole": "0.00 0.00 0.00 0.01 0.02 0.06 0.11 0.20 0.34 0.54 0.72 0.79 0.83 0.84 0.84 0.83 0.79 0.85 0.98 1.07 1.06 1.04 0.97 0.82 0.71 0.66 0.64 0.61 0.56 0.52 0.47 0.43 0.37 0.33 0.32 0.32 0.32 0.36 0.41 0.43 0.45", "LAK, whole hole": "0.00 0.00 0.00 0.00 0.01 0.02 0.07 0.15 0.32 0.53 0.70 0.80 0.86 0.84 0.75 0.73 0.74 0.73 0.81 0.89 0.82 0.75 0.71 0.62 0.54 0.49 0.45 0.44 0.42 0.38 0.36 0.34 0.32 0.29 0.27 0.27 0.28 0.30 0.34 0.39 0.39"}, "peaks_in_eV_(and_Mb)": {"r²SCAN, whole hole": "534.2 (0.89), 537.5 (0.93)", "r²SCAN, half a hole": "534.3 (0.85), 537.6 (1.08)", "LAK, whole hole": "534.1 (0.87), 537.5 (0.89)"}, "edge_eV": {"r²SCAN, whole hole": 531.89, "r²SCAN, half a hole": 531.69, "LAK, whole hole": 531.83}, "mean_energy_eV": {"r²SCAN, whole hole": 538.45, "r²SCAN, half a hole": 538.64, "LAK, whole hole": 538.43}}, "absorption_with_the_defect": {"cross-section_in_Mb_at_every_0.5_eV_from_528_eV": {"r²SCAN, whole hole": "0.00 0.00 0.00 0.00 0.00 0.00 0.01 0.06 0.21 0.50 0.84 1.02 1.15 1.23 1.20 1.08 0.96 0.87 0.76 0.63 0.54 0.47 0.45 0.46 0.43 0.37 0.35 0.34 0.35 0.40 0.43 0.41 0.37 0.35 0.33 0.30 0.30 0.34 0.38 0.42 0.43", "r²SCAN, half a hole": "0.00 0.00 0.00 0.00 0.00 0.01 0.05 0.14 0.31 0.55 0.74 0.91 1.12 1.24 1.26 1.28 1.25 1.18 1.04 0.89 0.73 0.65 0.64 0.59 0.51 0.48 0.44 0.43 0.46 0.49 0.49 0.46 0.43 0.41 0.37 0.36 0.39 0.41 0.44 0.47 0.46", "LAK, whole hole": "0.00 0.00 0.00 0.00 0.00 0.00 0.02 0.07 0.25 0.56 0.88 1.01 1.12 1.19 1.16 1.04 0.92 0.83 0.71 0.59 0.51 0.45 0.44 0.44 0.41 0.36 0.34 0.33 0.34 0.39 0.41 0.40 0.35 0.33 0.32 0.30 0.30 0.34 0.38 0.41 0.42"}, "peaks_in_eV_(and_Mb)": {"r²SCAN, whole hole": "534.6 (1.24), 543.1 (0.43)", "r²SCAN, half a hole": "535.5 (1.28), 542.7 (0.49)", "LAK, whole hole": "534.6 (1.19), 543.1 (0.41)"}, "edge_eV": {"r²SCAN, whole hole": 532.08, "r²SCAN, half a hole": 531.86, "LAK, whole hole": 532.0}, "mean_energy_eV": {"r²SCAN, whole hole": 538.23, "r²SCAN, half a hole": 538.38, "LAK, whole hole": 538.17}}, "change_from_the_perfect_film_eV": {"edge": {"r²SCAN, whole hole": 0.2, "r²SCAN, half a hole": 0.17, "LAK, whole hole": 0.17}, "mean energy": {"r²SCAN, whole hole": -0.22, "r²SCAN, half a hole": -0.26, "LAK, whole hole": -0.26}}, "run_times": ["r²SCAN ground state, with core levels and field gradients, in VASP, 2 runs (149 to 150 atoms): 314 to 463 s each on 16 vCPUs (AMD EPYC, Intel Xeon).", "r²SCAN single point with a core hole, and its absorption at that density, in VASP, 2 runs (149 to 150 atoms): 1,232 to 2,696 s each on 16 vCPUs (AMD EPYC).", "r²SCAN single point with half a core hole, and its absorption at that density, in VASP, 2 runs (149 to 150 atoms): 1,058 to 1,263 s each on 16 vCPUs (AMD EPYC, Intel Xeon).", "LAK single point with a core hole, and its absorption at that density, in VASP, 2 runs (149 to 150 atoms): 934 to 1,120 s each on 16 vCPUs (AMD EPYC).", "LAK ground state, with core levels and field gradients, in VASP, 2 runs (149 to 150 atoms): 418 to 550 s each on 16 vCPUs (AMD EPYC, Intel Xeon)."]}